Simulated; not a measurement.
{"formula": "La3Y13O24", "space_group": "C2", "property": "band gap under pressure", "method": {"name": "r²SCAN, from cells of slightly less and more volume with the shape and atoms relaxed, at 0 K", "program": "dft", "known_error": "In our tests of r²SCAN on nine mostly stiff crystals without moments, the gap's dE/d ln V was on average 1.0 eV from the measured one and its dE/dP 7 meV per GPa, though a soft crystal's error per GPa can be many times that."}, "notes": ["The remaining notes are on the crystal's structure and ground state.", "The gap in r²SCAN is typically 20 to 30% too narrow, by our tests."], "structure": {"cell": {"a": 15.157, "b": 10.759, "c": 10.746, "beta": 134.78}, "sites": [["La", "2a", 0, 0, 0], ["La", "4c", 0.2199, 0.5264, 0.9707], ["Y", "2a", 0, 0.4899, 0], ["Y", "2b", 0, 0.0599, 0.5], ["Y", "2b", 0, 0.5624, 0.5], ["Y", "4c", 0.0048, 0.7742, 0.2538], ["Y", "4c", 0.0065, 0.2806, 0.2618], ["Y", "4c", 0.2191, 0.0282, 0.4716], ["Y", "4c", 0.2476, 0.7792, 0.7123], ["Y", "4c", 0.2492, 0.2751, 0.7792], ["O", "4c", 0.0971, 0.406, 0.7005], ["O", "4c", 0.0968, 0.6467, 0.9926], ["O", "4c", 0.098, 0.9076, 0.4873], ["O", "4c", 0.1056, 0.153, 0.2232], ["O", "4c", 0.1229, 0.1422, 0.771], ["O", "4c", 0.1275, 0.9043, 0.9759], ["O", "4c", 0.1298, 0.636, 0.478], ["O", "4c", 0.131, 0.4204, 0.2822], ["O", "4c", 0.1329, 0.3649, 0.0162], ["O", "4c", 0.134, 0.6855, 0.7497], ["O", "4c", 0.1421, 0.1761, 0.5242], ["O", "4c", 0.1487, 0.8749, 0.2736]], "relaxed_in": "r²SCAN", "starting_structure": "a guess, made by putting other elements into another crystal's structure, and relaxing or resizing it with learned potentials"}, "values": {"gap_slope_with_pressure_meV_per_GPa": 15.6, "gap_slope_with_log_volume_eV": -2.21, "least_direct_gap_slope_with_log_volume_eV": -3.03, "hydrostatic_bulk_modulus_GPa": 141}, "ground_state": {"method": "r²SCAN", "program": "dft", "energy_above_hull_meV_per_atom": 17, "band_gap_eV": 4.19, "magnetic_order": "none"}, "notes_on_the_results": {"notes": ["With 2% less and more volume (steps of 0.02 in ln V), and the shape and atoms relaxed, the pressure changes by +2.94 and −2.70 GPa, which is a bulk modulus of 141 GPa. Each 1% of volume changes a by 0.34%, b by 0.33% and c by 0.34%, and the angles too.", "The r²SCAN gap changes by +43 meV when squeezed and by −45 meV when stretched, so dE/d ln V is −2.21 eV and dE/dP is 15.6 meV per GPa.", "The least direct gap changes by +60 meV when squeezed and by −61 meV when stretched, so its dE/d ln V is −3.03 eV and its dE/dP is 21.5 meV per GPa."]}, "run_times": {"this_property": ["r²SCAN relaxation in a fixed cell, 7 runs (40 atoms, 4×4×4 k-mesh): from 69 s (3 steps) to 1.8 min (4 steps) on 16 vCPUs (AMD EPYC), summing to 10 min.", "r²SCAN single point with band energies, 3 runs (40 atoms, 24 k-points): from 24 s (bands at 15 k-points) to 63 s (bands at 55 k-points) on 16 vCPUs (AMD EPYC), summing to 1.9 min.", "Together these used 3.2 vCPU-hours."]}}